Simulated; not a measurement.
{"formula": "RbHoO2", "space_group": "R-3m", "property": "phonon spectrum", "method": {"name": "harmonic phonons by finite displacements in r²SCAN", "program": "Our DFT code for the forces and phonopy 4.13 for the interpolation, with our own scripts for the force constants and sums", "known_error": "In our tests of r²SCAN on insulators without moments, the highest optical frequency at Γ, without any longitudinal shift, was typically 1.3% from the measured one (91 crystals) and the entropy at 298 K 1.2% (62), with nine in ten within about 6 and 4%, but one soft polar mode was 30% too low."}, "notes": ["The force constants are from frozen waves at 8 distinct wavevectors, on a superlattice that is at least 13 Å across.", "The LO–TO splitting is from Born charges and ε∞ found by perturbation theory in our DFT code with r²SCAN.", "The optical frequencies at Γ are without the shift of the longitudinal modes.", "The sums over the modes are given whether or not the crystal survives to each temperature, and leave out anharmonicity and thermal expansion.", "The sums also lack the part of the 4f electrons that are held in the core.", "An instability between the calculated wavevectors could be missed, as could a weak one to a uniform strain.", "The Debye temperature is that of a Debye spectrum with the same mean frequency, and can lie far from the usual one, which rests on the sound waves.", "The dispersion's lines are in the reciprocal axes of the conventional cell, and run from Γ up to the wave that doubles the primitive cell. A point with * is interpolated, which is least sure for the lowest branches, and can make a real mode imaginary. At ζ = 0 the longitudinal modes have their shift for that direction.", "Wavevectors q are in the reciprocal axes of the conventional cell.", "Our tests of these vibrations against measurement had no crystal with a partly filled 4f shell in the core.", "The remaining notes are on the crystal's structure and ground state.", "Ho is calculated as trivalent, with its 4f electrons held in the core, so their moment and levels are left out. Its PAW file is pslibrary's, regenerated with an added f projector that was set by agreement with VASP.", "The gap in r²SCAN is usually too narrow, but the 4f levels that are left out, above all Pr's and Tb's, can really lie inside a wide gap, and make the real one narrower still."], "structure": {"cell": {"a": 3.456, "c": 19.498}, "sites": [["Rb", "3a", 0, 0, 0], ["Ho", "3b", 0, 0, 0.5], ["O", "6c", 0, 0, 0.225]], "relaxed_in": "r²SCAN", "starting_structure": "a measured one from the Crystallography Open Database"}, "values": {"has_imaginary_modes": false, "highest_frequency_cm-1": 518, "optical_frequencies_at_gamma_cm-1": [70, 70, 147, 237, 237, 338, 367, 367, 487], "highest_longitudinal_frequency_at_gamma_cm-1": 505, "frequencies_at_zone_boundary_cm-1": {"q = (0, 0, 3/2)": [42, 42, 59, 59, 97, 142, 242, 242, 365, 365, 490, 495], "q = (0, 1/2, 1)": [79, 85, 105, 112, 141, 204, 298, 302, 343, 345, 381, 511], "q = (1/2, 0, 1/2)": [80, 101, 112, 112, 132, 202, 305, 330, 331, 342, 388, 500]}, "dispersion_cm-1": {"(ζ, 0, 0)": {"ζ = 0": [0, 0, 0, 70, 70, 147, 237, 338, 367, 367, 487, 505], "ζ = 3/8*": [76, 83, 107, 125, 129, 187, 293, 303, 348, 363, 389, 509], "ζ = 3/4": [68, 73, 89, 108, 126, 153, 271, 289, 356, 359, 435, 501], "ζ = 9/8*": [55, 65, 68, 85, 90, 138, 251, 310, 346, 360, 473, 496], "ζ = 3/2": [79, 85, 105, 112, 141, 204, 298, 302, 343, 345, 381, 511]}, "(ζ, ζ, 0)": {"ζ = 0": [0, 0, 0, 70, 70, 147, 237, 338, 367, 367, 487, 505], "ζ = 1/6*": [67, 74, 106, 110, 137, 158, 287, 291, 356, 387, 399, 510], "ζ = 1/4": [85, 96, 122, 122, 142, 189, 288, 321, 351, 371, 379, 495], "ζ = 1/3*": [96, 98, 113, 122, 177, 178, 306, 324, 327, 377, 389, 485], "ζ = 1/2": [79, 85, 105, 112, 141, 204, 298, 302, 343, 345, 381, 511]}, "(0, 0, ζ)": {"ζ = 0": [0, 0, 0, 70, 70, 175, 237, 237, 367, 367, 487, 497], "ζ = 3/8*": [14, 14, 31, 69, 69, 171, 238, 238, 367, 367, 488, 497], "ζ = 3/4*": [28, 28, 61, 66, 66, 162, 239, 239, 366, 366, 488, 496], "ζ = 9/8*": [38, 38, 62, 62, 85, 150, 241, 241, 365, 365, 490, 495], "ζ = 3/2": [42, 42, 59, 59, 97, 142, 242, 242, 365, 365, 490, 495]}}, "density_of_states": {"bin_width_cm-1": 40, "percent_of_modes": [0, 9, 22, 12, 6, 1, 2, 13, 13, 10, 2, 1, 9]}, "mean_frequency_cm-1": 241, "mean_frequency_by_element_cm-1": {"Rb": 100, "Ho": 139, "O": 362}, "debye_temperature_of_the_mean_frequency_K": 462, "widest_gap_cm-1": 33, "branch_groups": [{"branches": 6, "range_cm-1": [0, 204], "kinetic_energy_percent": {"Rb": 50, "Ho": 47}}, {"branches": 6, "range_cm-1": [237, 518], "kinetic_energy_percent": {"O": 97}}], "zero_point_energy_meV_per_atom": 44.8, "vibrational_free_energy_meV_per_atom": {"50 K": 44, "100 K": 41, "200 K": 26, "298 K": 1, "600 K": -114, "1000 K": -325}, "vibrational_entropy_J_per_K_mol_atoms": {"50 K": 2.9, "100 K": 9.1, "200 K": 19.8, "298 K": 28.0, "600 K": 44.2, "1000 K": 56.6}, "isochoric_heat_capacity_J_per_K_mol_atoms": {"50 K": 5.9, "100 K": 12.0, "200 K": 19.0, "298 K": 21.7, "600 K": 24.1, "1000 K": 24.6}, "isochoric_specific_heat_at_298_K_J_per_g_K": 0.308, "mean_on_site_force_constant_N_per_m": {"Rb": 55, "Ho": 231, "O": 130}, "rms_displacement_along_one_axis_at_298_K_Å": {"Rb": 0.104, "Ho": 0.066, "O": 0.08}, "rms_displacement_along_one_axis_at_0_K_Å": {"Rb": 0.046, "Ho": 0.03, "O": 0.057}, "rms_displacement_by_axis_at_298_K_Å": {"Rb": {"c": 0.1, "perpendicular to c": 0.106}, "Ho": {"c": 0.074, "perpendicular to c": 0.061}, "O": {"c": 0.083, "perpendicular to c": 0.078}}}, "ground_state": {"method": "r²SCAN", "program": "our DFT code", "energy_above_hull_meV_per_atom": 0, "magnetic_order_without_4f_moments": "none"}, "notes_on_the_results": {"notes": ["The zone's boundary is listed only where a wave doubles the cell. The softest mode there has 88% of its kinetic energy on Ho and 12% on O, and moves the atoms mostly perpendicular to c. Ho moves furthest."]}, "run_times": {"this_property": ["Our DFT code, r²SCAN single point, 34 runs: from 6 s (4 atoms, 256 k-points) to 32 s (16 atoms, 64 k-points) on 4 vCPUs, summing to 11 min.", "Our DFT code, r²SCAN DFPT permittivity and Born charges with their ground state (4 atoms, 196 k-points, 256-point k-mesh for the field's response in a reduced basis, 672-point k-mesh for the sum of the electric susceptibility): 86 s on 4 vCPUs (AMD EPYC).", "phonopy, phonon spectrum and thermal properties from given force constants (4 atoms): 2 s on 4 vCPUs (AMD EPYC).", "phonopy, phonon density of states from given force constants (4 atoms): 2 s on 4 vCPUs (AMD EPYC).", "phonopy, phonon dispersion from given force constants (4 atoms): 2 s on 4 vCPUs (AMD EPYC).", "Together these used 51 vCPU-minutes."]}}